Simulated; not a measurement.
{"formula": "ZrP2Se6", "space_group": "R3", "property": "Bader charges", "method": {"name": "r²SCAN+rVV10, with Bader's analysis of the density", "program": "our DFT code", "known_error": "In our tests on over 100 crystals, our DFT code's and VASP's mean charges of an element differed by 0.01 e in the median, and by about 0.3 e at most, in perchlorates, where our DFT code's match a calculation with all the electrons."}, "notes": ["A Bader charge is not an oxidation state: in a salt it's usually smaller, and in an alloy it also counts how the atoms share the space.", "Our own script averages the atoms' charges, and gives any maximum of the density on a bond between two like atoms of a non-metal or metalloid to those atoms.", "The remaining notes are on the crystal's structure and ground state.", "The gap in r²SCAN+rVV10 is typically 20 to 30% too narrow, by our tests."], "values": {"mean_charges_e": {"Zr": 2.01, "P": 0.43, "Se": -0.48}, "mean_basin_volumes_Å3": {"Zr": 13.9, "P": 14.9, "Se": 33.4}}, "structure": {"cell": {"a": 6.484, "c": 20.136}, "sites": [["Zr", "3a", 0, 0, 0], ["P", "3a", 0, 0, 0.2771], ["P", "3a", 0, 0, 0.387], ["Se", "9b", 0.0028, 0.3598, 0.752], ["Se", "9b", 0.0066, 0.6397, 0.5794]], "relaxed_in": "r²SCAN+rVV10", "starting_structure": "a calculated one from the Alexandria database"}, "ground_state": {"method": "r²SCAN+rVV10", "program": "our DFT code", "energy_above_hull_meV_per_atom": 0, "magnetic_order": "none"}, "run_times": {"this_property": ["Our DFT code, r²SCAN+rVV10 single point with Bader charges (9 atoms, 196 k-points): 42 s on 4 vCPUs (AMD EPYC)."]}}